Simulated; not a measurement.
{"subject": "Si₃Ge with P on 2.08% of the Ge sites (2.5×10²⁰ cm⁻³)", "series": ["Dopants on 2.08% of the Ge sites of Si₃Ge (2.5×10²⁰ cm⁻³)", "P on Ge in Si₃Ge"], "host": {"name": "Si₃Ge", "space_group": "P-4m2", "conventional_vectors_ang": {"a": [0.0, -3.886, 0.0], "b": [3.886, 0.0, 0.0], "c": [0.0, 0.0, 5.493]}, "about": "Its lattice was relaxed beforehand in our DFT code, with r²SCAN. It's an ordered model of an alloy whose real crystals are usually disordered.", "conduction_edge_at": "M", "valence_edge_at": "Γ"}, "cell": {"about": "One neutral dopant in a periodic cell with the undoped lattice, so the dopants form an ordered array, all of them substitutional, with no pairs, clusters or compensating defects. It doesn't show whether so much can be dissolved, or how much of it would be active in a real sample. In particular, one neutral dopant can't form a negative DX centre by taking another's electron.", "formula": "Ge47Si144P", "nearest_dopants_apart_ang": 15.5, "vectors_ang": [[15.542, 0.0, 0.0], [0.0, 15.542, 0.0], [0.0, 0.0, 16.478]]}, "structure": {"method": "r²SCAN in VASP 6.6.1 (our patched build), on a k-mesh of 3×3×3, through Γ, with our own optimiser. PBEsol first relaxed 6 starts with no symmetry in a cell of 64 atoms: the dopant on its site, with its neighbours moved out or in, with a bond broken in either of two ways, and shaken. r²SCAN then relaxed the lowest few there, each with the symmetry that it nearly had, and the best once more with no symmetry and a bond stretched. The lowest, and up to three others that might be lower at this concentration, were then relaxed in this cell. A form with less symmetry is taken only if it's lower by about 0.03 eV. In r²SCAN, a dopant whose valence differs from the replaced atom's began with a moment, and unless one is given lost it, or was lower without it. A hybrid's own relaxation, which wasn't run, might trap a carrier that this leaves free.", "site": "Ge site, beside 4 Si", "point_group": "-42m", "keeps_the_site's_symmetry": true, "dopant's_move_ang": 0.0, "bonds_ang": ["Si 2.352", "Si 2.352", "Si 2.352", "Si 2.352"], "the_replaced_atom's_bonds_ang": ["Si 2.396", "Si 2.396", "Si 2.396", "Si 2.396"], "atoms_near_the_dopant_ang": ["P 0.000 0.000 0.000", "Si 0.000 1.908 1.376", "Si 1.908 0.000 -1.376", "Si 0.000 -1.908 1.376", "Si -1.908 0.000 -1.376", "Si 1.948 1.922 2.732", "Si 1.922 1.948 -2.732", "Si 1.948 -1.922 2.732", "Si 1.922 -1.948 -2.732", "Si -1.948 1.922 2.732", "Si -1.922 1.948 -2.732", "Si -1.948 -1.922 2.732", "Si -1.922 -1.948 -2.732", "Ge 0.000 3.876 -0.017", "Ge 0.000 -3.876 -0.017", "Ge 3.876 0.000 0.017", "Ge -3.876 0.000 0.017"]}, "lattice_strain": {"no_result": "It's left out, as this cell's k-mesh is too coarse. "}, "bands": {"method": "Each method is a self-consistent run in VASP 6.6.1 (our patched build) on the structure above, with a Gaussian smearing of 0.08 eV and no spin–orbit coupling. Our own script unfolds its orbitals by projecting them on the host's Bloch states. A doped cell's band edge is where most of the weight of the host's edge state has gone, so the dopant's own states may lie in the gap beyond it. Where the dopant splits degenerate states, an edge or valley is the mean of those that fold onto one k-point of the cell. Changes are from the same cell with no dopant, and an edge's own shift is against the mean potential at the cores of the host's atoms beyond the dopant's neighbours. A share on an atom is that of the weight within all the atoms' spheres. Carriers count as free where over half of their orbital (or 35%, if that gives a whole number of them) lies on the host's few states nearest the edge, or nearly all on its nearest dozen, and the edge itself holds some. Two filled orbitals that share one such state evenly count as one. The plane waves reach 330 eV, with the PAW files Ge_GW, P_GW and Si_GW. The undoped host's Fermi surface for that many carriers comes from fine k-meshes of its primitive cell, in the same method, at 0 K, and gives the rigid bands' values. The unfolded band's shift and slope at 2 pairs of k-points then give the values with the dopant, and those with the same carriers in a uniform background in its place. Those points lie away from the array's Bragg planes, on HSE06's surface for the nearest of 0.5, 1, 2 or 3 carriers in the cell. An ordered array also slows an orbital just by mixing in the host's states that it folds nearby, as a random alloy wouldn't. So the slope is divided by that which the same mixture of up to 14 of the nearest would have in the rigid bands. The Fermi level and the edges keep the array's repulsion between those states, except among nearly level ones, whose mean is taken. The optical mass is ne²/ε₀ωp², with ωp unscreened, so a measured plasma edge lies lower by about √ε∞. It has no enhancement by phonons. None of these functionals has the carriers' dynamical screening, which narrows a real doped crystal's gap, and only the hybrid has part of their exchange. The array folds host states near the conduction edge onto each other, and the dopant's self-consistent potential mixes them. The scattering potential is the root-mean-square matrix element between those that first become nearly level, about 0.18 eV from the edge and 0.38 Å⁻¹ apart, times the cell's volume. Where a second band is nearly level at the same wavevector, the mean includes the element with it too, which may be zero by symmetry. In the Born approximation the rate of scattering between them goes as its square. It isn't a mobility, and says nothing of scattering between other states. It's left out where the dopant mixes them strongly with further levels.", "known_error": "The masses missed our check against measured plasma energies: for 10 pairs of host and dopant, HSE06's median error was 32%, and the meta-GGAs' 19 to 34%. In HSE06, Mo in In₂O₃ got no mass, and counts as a miss. P in Ge was within 1%, Sn in In₂O₃ about 10% too light, C in GaAs 45% too heavy, and Nb in SrTiO₃ 65% too light. Two labs' masses for Al in ZnO themselves differ by a factor of 1.8. The rise of the absorption edge, or of the Fermi level over the valence edge, missed our check: for 10 donors in oxides and GaN, HSE06's was always above the measured one, by a median of 0.24 eV, or 82%, and the meta-GGAs' by 0.23 to 0.29 eV. It had the right order in 39 of the 41 pairs of one lab's samples that differ by over 0.05 eV. The gap's narrowing by carriers missed our check: for Si in β-Ga₂O₃ and Zn in GaAs, HSE06 gave only about 12% of that inferred from measurements, and the meta-GGAs about 5%. In our tests on F in ZnO and Al in Si, a cutoff of 620 eV with finer grids moved the meta-GGAs' change of gap, Fermi level and mass by at most 1%. For Al in 54 atoms of Si, a finer k-mesh moved HSE06's by 3%, 1% and under 1%. The array's shape matters. For 147 dopants in two shapes of cell, scaled to one concentration, r²SCAN's change of gap differed by a median of 0.012 eV (28% of it), and for one in ten by over 0.04 eV, or more than its own size. Between two shapes of cell, for 120 donors and acceptors in r²SCAN, the dopant's effect on the Fermi level differed by a median of 0.006 eV (2% of its depth), and for one in ten by over 0.04 eV (9%). Its effect on the mass differed by under 4% of the mass for nine in ten. ", "r²SCAN, a meta-GGA": {"k_mesh": "3×3×3, through Γ", "spin": "It was run without spin.", "outcome": "Each dopant gives 1 free electron to the host's conduction band, or 2.5×10²⁰ cm⁻³.", "undoped_gap_eV": 0.553, "gap_change_eV": -0.021, "conduction_edge": {"shift_eV": -0.036, "weight_kept_percent": 98, "on_the_dopant_percent": 2.0}, "valence_edge": {"shift_eV": -0.016, "weight_kept_percent": 98, "on_the_dopant_percent": 0.3}, "next_valleys": [{"band": "conduction", "at": "0.33 of the way from Γ to Z", "from_the_edge_when_undoped_eV": 0.189, "change_eV": 0.0}], "free_electrons": {"with_the_dopant": {"fermi_level_above_the_conduction_edge_eV": 0.25, "fermi_level_above_the_valence_edge_eV": 0.781, "optical_mass_in_electron_masses": 0.439, "unscreened_plasma_energy_eV": 0.888}, "undoped_in_a_uniform_background": {"gap_change_eV": 0.0, "fermi_level_above_the_conduction_edge_eV": 0.252, "optical_mass_in_electron_masses": 0.434, "unscreened_plasma_energy_eV": 0.893}, "undoped_with_rigid_bands": {"fermi_level_above_the_conduction_edge_eV": 0.253, "optical_mass_in_electron_masses": 0.434, "optical_mass_by_axis": {"across c": 0.519, "along c": 0.327}, "unscreened_plasma_energy_eV": 0.893, "states_at_the_fermi_level_per_eV_cm3": 2.5e+21}, "rigid_bands'_change_with_spin_orbit_coupling": {"fermi_level's_depth_eV": 0.0, "optical_mass_percent": 0}}, "band_at_the_fermi_surface": {"slope_over_the_undoped_band's": 0.99, "at_each_pair_of_k_points": [0.99, 0.99], "with_only_the_seven_nearest_put_down_to_the_array": 0.98, "with_the_array's_own_slowing": 0.97, "weight_kept_percent": 97, "on_the_dopant_percent": 2.4, "mostly_in_its_shell": "s", "on_the_replaced_atom_when_undoped_percent": 0.9}, "scattering_potential_for_electrons_eV_ang3": 54.0}, "TASK, a meta-GGA made for band gaps": {"k_mesh": "3×3×3, through Γ", "spin": "It was run without spin.", "outcome": "Each dopant gives 1 free electron to the host's conduction band, or 2.5×10²⁰ cm⁻³.", "undoped_gap_eV": 0.756, "gap_change_eV": -0.03, "conduction_edge": {"shift_eV": -0.048, "weight_kept_percent": 99, "on_the_dopant_percent": 1.8}, "valence_edge": {"shift_eV": -0.017, "weight_kept_percent": 98, "on_the_dopant_percent": 0.3}, "next_valleys": [{"band": "conduction", "at": "0.33 of the way from Γ to Z", "from_the_edge_when_undoped_eV": 0.254, "change_eV": 0.005}], "free_electrons": {"with_the_dopant": {"fermi_level_above_the_conduction_edge_eV": 0.294, "fermi_level_above_the_valence_edge_eV": 1.02, "optical_mass_in_electron_masses": 0.451, "unscreened_plasma_energy_eV": 0.876}, "undoped_in_a_uniform_background": {"gap_change_eV": -0.01, "fermi_level_above_the_conduction_edge_eV": 0.299, "optical_mass_in_electron_masses": 0.445, "unscreened_plasma_energy_eV": 0.882}, "undoped_with_rigid_bands": {"fermi_level_above_the_conduction_edge_eV": 0.297, "optical_mass_in_electron_masses": 0.447, "optical_mass_by_axis": {"across c": 0.557, "along c": 0.321}, "unscreened_plasma_energy_eV": 0.88, "states_at_the_fermi_level_per_eV_cm3": 2.2e+21}}, "band_at_the_fermi_surface": {"slope_over_the_undoped_band's": 0.99, "at_each_pair_of_k_points": [1.0, 0.99], "with_only_the_seven_nearest_put_down_to_the_array": 0.98, "with_the_array's_own_slowing": 0.97, "weight_kept_percent": 97, "on_the_dopant_percent": 2.4, "mostly_in_its_shell": "s", "on_the_replaced_atom_when_undoped_percent": 0.9}, "scattering_potential_for_electrons_eV_ang3": 69.0}, "LAK, a meta-GGA made for gaps and bonding": {"k_mesh": "3×3×3, through Γ", "spin": "It was run without spin.", "outcome": "Each dopant gives 1 free electron to the host's conduction band, or 2.5×10²⁰ cm⁻³.", "undoped_gap_eV": 0.929, "gap_change_eV": -0.024, "conduction_edge": {"shift_eV": -0.04, "weight_kept_percent": 98, "on_the_dopant_percent": 2.4}, "valence_edge": {"shift_eV": -0.015, "weight_kept_percent": 98, "on_the_dopant_percent": 0.3}, "next_valleys": [{"band": "conduction", "at": "0.33 of the way from Γ to Z", "from_the_edge_when_undoped_eV": 0.156, "change_eV": 0.001}], "free_electrons": {"with_the_dopant": {"fermi_level_above_the_conduction_edge_eV": 0.221, "fermi_level_above_the_valence_edge_eV": 1.126, "optical_mass_in_electron_masses": 0.457, "unscreened_plasma_energy_eV": 0.871}, "undoped_in_a_uniform_background": {"gap_change_eV": 0.002, "fermi_level_above_the_conduction_edge_eV": 0.225, "optical_mass_in_electron_masses": 0.449, "unscreened_plasma_energy_eV": 0.878}, "undoped_with_rigid_bands": {"fermi_level_above_the_conduction_edge_eV": 0.226, "optical_mass_in_electron_masses": 0.448, "optical_mass_by_axis": {"across c": 0.513, "along c": 0.358}, "unscreened_plasma_energy_eV": 0.879, "states_at_the_fermi_level_per_eV_cm3": 2.7e+21}}, "band_at_the_fermi_surface": {"slope_over_the_undoped_band's": 0.98, "at_each_pair_of_k_points": [0.98, 0.98], "with_only_the_seven_nearest_put_down_to_the_array": 0.97, "with_the_array's_own_slowing": 0.96, "weight_kept_percent": 95, "on_the_dopant_percent": 2.9, "mostly_in_its_shell": "s", "on_the_replaced_atom_when_undoped_percent": 0.9}, "scattering_potential_for_electrons_eV_ang3": 56.0}, "no_result": {"HSE06": "It wasn't run in this cell."}, "agreement": "The methods agree on the number of free carriers. At the undoped lattice the gap narrows in r²SCAN, TASK and LAK. Against the rigid bands', the optical mass changes by no more than 8% in r²SCAN, TASK and LAK."}, "run_times": ["PBEsol relaxation of a doped cell in VASP, 6 runs (64 atoms): 176 to 500 s each on 8 vCPUs (AMD EPYC, Intel Xeon).", "r²SCAN relaxation of a doped cell in VASP (64 atoms): 601 s on 16 vCPUs (AMD EPYC).", "r²SCAN relaxation of a doped cell in VASP, 2 runs (64 to 192 atoms): 1,093 to 1,553 s each on 32 vCPUs (AMD EPYC).", "r²SCAN bands of the doped cell in VASP (192 atoms): 1,225 s on 32 vCPUs (Intel Xeon).", "r²SCAN bands of the undoped cell in VASP (192 atoms): 1,219 s on 32 vCPUs (AMD EPYC).", "r²SCAN bands of the undoped cell with carriers in a uniform background in VASP (192 atoms): 1,813 s on 32 vCPUs (Intel Xeon).", "TASK bands of the doped cell in VASP (192 atoms): 2,159 s on 32 vCPUs (AMD EPYC).", "TASK bands of the undoped cell in VASP (192 atoms): 1,867 s on 32 vCPUs (Intel Xeon).", "TASK bands of the undoped cell with carriers in a uniform background in VASP (192 atoms): 1,649 s on 32 vCPUs (AMD EPYC).", "LAK bands of the doped cell in VASP (192 atoms): 1,667 s on 32 vCPUs (AMD EPYC).", "LAK bands of the undoped cell in VASP (192 atoms): 1,944 s on 32 vCPUs (AMD EPYC).", "LAK bands of the undoped cell with carriers in a uniform background in VASP (192 atoms): 1,388 s on 32 vCPUs (Intel Xeon).", "r²SCAN stress of the doped cell in VASP (192 atoms): 2,904 s on 32 vCPUs (AMD EPYC).", "r²SCAN stress of the undoped cell in VASP (192 atoms): 2,603 s on 32 vCPUs (AMD EPYC)."]}